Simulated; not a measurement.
{"formula": "SnGe3Se4", "space_group": "Pmn2_1", "property": "electric field gradients and quadrupole couplings", "method": {"name": "r²SCAN+rVV10", "program": "dft", "known_error": "In our tests on 74 crystals, 83 quadrupole couplings of various elements lay typically 10% from the measured ones, and within 25% four times in five, though small ones can be far off."}, "notes": ["The gradients are for atoms at rest. Vzz is the tensor's principal value of largest size. A coupling is the size of eQVzz/h, for the isotope's tabulated quadrupole moment Q (Stone, IAEA, INDC(NDS)-0833, 2021). A site's number counts its element's sites in the structure's order.", "Spin–orbit coupling is left out, which can move the gradients at and beside Sn. In our tests it moved some heavy elements' by next to nothing, and Bi's in Bi₂Se₃ by over half."], "caution": "The crystal's structure or ground state is in some doubt; see the notes after the results.", "structure": {"cell": {"a": 7.354, "b": 11.109, "c": 5.952}, "sites": [["Sn", "2a", 0, 0.1542, 0], ["Ge", "2a", 0, 0.8241, 0.4824], ["Ge", "4b", 0.2533, 0.6633, 0.9814], ["Se", "2a", 0, 0.1781, 0.5247], ["Se", "2a", 0, 0.8154, 0.0408], ["Se", "4b", 0.2454, 0.67, 0.5398]], "relaxed_in": "r²SCAN+rVV10", "starting_structure": "a calculated one from the Alexandria database"}, "values": {"sites": {"Sn": {"Vzz_1e21_V_per_m2": -14.8, "asymmetry": 0.46}, "Ge1": {"Vzz_1e21_V_per_m2": -9.21, "asymmetry": 0.68, "Vzz_axis": "at 49° to its shortest bond (to Se)", "isotope": "73Ge", "quadrupole_coupling_size_MHz": 43.7, "highest_NQR_line_MHz": 7.0}, "Ge2": {"Vzz_1e21_V_per_m2": -7.48, "asymmetry": 0.57, "Vzz_axis": "at 49° to its shortest bond (to Se)", "isotope": "73Ge", "quadrupole_coupling_size_MHz": 35.4, "highest_NQR_line_MHz": 5.75}, "Se1": {"Vzz_1e21_V_per_m2": -8.49, "asymmetry": 0.22}, "Se2": {"Vzz_1e21_V_per_m2": -10.4, "asymmetry": 0.12}, "Se3": {"Vzz_1e21_V_per_m2": 7.22, "asymmetry": 0.78}}}, "ground_state": {"method": "r²SCAN+rVV10", "program": "dft", "energy_above_hull_meV_per_atom": 136, "magnetic_order": "none"}, "notes_on_the_results": {"notes": ["By Löwdin's projections, Ge1's p orbital along the axis of Vzz holds 0.82 electrons, and the two across it 0.61 each on average; Ge2's p orbital along the axis of Vzz holds 0.79 electrons, and the two across it 0.60 each on average. These counts move charge from anions to cations, so they compare only between sites with like neighbours, and to about 0.03 electron. In our tests such counts followed large changes of a gradient, but not always those of about 10%.", "The remaining notes are on the crystal's structure and ground state.", "In r²SCAN+rVV10, a gap as narrow as this crystal's is often half the real one, or less."]}, "run_times": {"this_property": ["r²SCAN+rVV10 single point with electric field gradients (16 atoms, 80 k-points): 32 s on 16 vCPUs (Intel Xeon).", "r²SCAN+rVV10 single point (16 atoms, 80 k-points): 38 s on 16 vCPUs (Intel Xeon).", "Together these used 19 vCPU-minutes."]}}